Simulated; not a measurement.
{"formula": "Al5Sb3Te3", "space_group": "Pmm2", "property": "dielectric response", "method": {"name": "r²SCAN perturbation theory for the field, and r²SCAN+rVV10 finite displacements for the vibrations, at 0 K", "program": "dft", "known_error": "In our tests against measurements, in r²SCAN, electronic permittivities of main-group and closed-shell compounds were typically 4% too high (65 crystals), and static ones under 20 were 4% off (85, mostly measured at room temperature)."}, "notes": ["In our tests on crystals that have gaps under 1.5 eV and no Pb or Bi, the electronic permittivity was up to 40% off.", "The indices and the reflectance, at normal incidence, hold well below the gap and above the vibrations, and the polarisability is by Clausius and Mossotti's relation. A single permittivity is a mean over directions, and the single index and the reflectance follow from the mean electronic permittivity. The principal indices are listed lowest first, and the birefringence is their spread.", "Tensors have x along a and y in the plane of a and b, and a Born tensor is that of the atom at its site's listed position, with a row for each direction of the field. An element's sites are numbered in the structure's order.", "The listed frequencies are harmonic, at Γ and transverse, with each degenerate set given once. Stability away from Γ wasn't calculated.", "The static permittivity is for a cell that keeps its shape, so it leaves out any part from a piezoelectric strain.", "The values leave out spin–orbit coupling.", "The remaining notes are on the crystal's structure and ground state.", "Without spin–orbit coupling, a narrow gap in r²SCAN+rVV10 of a compound of Sb, Te, Hg or Tl can be too wide as well as too narrow."], "caution": "Some of these results are doubtful; see the notes after them.", "values": {"static_permittivity": 10.4, "electronic_permittivity": 8.49, "ionic_permittivity": 1.9, "refractive_index": 2.91, "principal_refractive_indices": [2.908, 2.915, 2.919], "birefringence": 0.011, "reflectance_below_the_gap": 0.239, "electronic_polarisability_Å3_per_formula_unit": 57.4, "static_permittivity_tensor": [[10.9, 0, 0], [0, 10.3, 0], [0, 0, 10.0]], "electronic_permittivity_tensor": [[8.49, 0, 0], [0, 8.52, 0], [0, 0, 8.46]], "born_charges_e": [{"site": "Al1", "mean": 1.72, "tensor": [[1.79, 0, 0], [0, 1.6, 0], [0, 0, 1.77]]}, {"site": "Al2", "mean": 2.42, "tensor": [[2.53, 0, 0], [0, 2.73, -0.64], [0, 0.61, 2.0]]}, {"site": "Al3", "mean": 1.93, "tensor": [[1.87, 0, 0], [0, 1.85, 0.05], [0, -0.02, 2.08]]}, {"site": "Sb1", "mean": -1.69, "tensor": [[-1.76, 0, 0], [0, -1.52, 0], [0, 0, -1.78]]}, {"site": "Sb2", "mean": -1.7, "tensor": [[-1.68, 0, 0], [0, -1.68, -0.01], [0, -0.18, -1.73]]}, {"site": "Te1", "mean": -1.81, "tensor": [[-0.8, 0, 0], [0, -3.18, 0], [0, 0, -1.46]]}, {"site": "Te2", "mean": -1.77, "tensor": [[-2.33, 0, 0], [0, -1.35, 0.74], [0, 0.42, -1.62]]}], "infrared_active_frequencies_cm-1": [37, 52, 59, 69, 71, 71, 80, 98, 104, 105, 126, 144, 153, 241, 293, 298, 302, 303, 311, 315, 318, 325, 326, 332, 343, 362], "permittivity_that_each_adds": [0.13, 0.02, 0.01, 0.0, 0.05, 0.02, 0.0, 0.0, 0.02, 0.01, 0.0, 0.0, 0.0, 0.4, 0.0, 0.15, 0.01, 0.03, 0.27, 0.22, 0.25, 0.21, 0.04, 0.0, 0.02, 0.03], "other_optical_frequencies_cm-1": [40, 71, 244, 310], "highest_polar_longitudinal_frequency_cm-1": 365}, "structure": {"cell": {"a": 4.283, "b": 12.847, "c": 6.114}, "sites": [["Al", "1a", 0, 0, 0], ["Al", "2g", 0, 0.342, 0.0114], ["Al", "2h", 0.5, 0.1699, 0.5034], ["Sb", "1c", 0.5, 0, 0.2555], ["Sb", "2g", 0, 0.1724, 0.7588], ["Te", "1b", 0, 0.5, 0.757], ["Te", "2h", 0.5, 0.3457, 0.2786]], "relaxed_in": "r²SCAN+rVV10", "starting_structure": "a calculated one from the Alexandria database"}, "ground_state": {"method": "r²SCAN+rVV10", "program": "dft", "energy_above_hull_meV_per_atom": 7, "magnetic_order": "none"}, "notes_on_the_results": {"notes": ["The least direct gap is only 1.20 eV in r²SCAN+rVV10, whose gaps are usually too narrow, so the electronic permittivity and the figures that grow with it may be too large. In our tests r²SCAN's ε∞ was 7% above measurement in GaAs, but 29% in Cu₂O, whose band edge has d states.", "Of the 1.90 that the ions add to the mean permittivity, 0.40 comes from the vibration at 241 cm⁻¹ (kinetic energy 82% Al and 18% Te), 0.27 from that at 311 cm⁻¹ (86% Al) and 0.25 from that at 318 cm⁻¹ (82% Al and 17% Sb). The lowest vibration that adds 0.1 or more is at 37 cm⁻¹ (84% Te and 13% Sb), and adds 0.13. The polar vibrations' mean frequency, weighted by what each adds and taken over inverse squares, is 115 cm⁻¹.", "The lowest optical vibration's kinetic energy is 84% Te and 13% Sb, and the highest one's 93% Al."]}, "run_times": {"this_property": ["r²SCAN+rVV10 finite-difference Γ-point phonons with their ground state (11 atoms, 72 k-points): 8.5 min on 4 vCPUs (Intel Xeon Platinum 8488C).", "r²SCAN DFPT permittivity and Born charges with their ground state (11 atoms, 72 k-points, further k-points of its own for the field's response): 54 s on 16 vCPUs (AMD EPYC).", "Together these used 49 vCPU-minutes."]}}